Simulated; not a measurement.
{"material": "Ta3B4", "structure_type": "space group Immm", "space_group": "Immm (71)", "method": "Plane-wave PAW DFT, on a perfect, fully ordered crystal. r²SCAN, PBEsol and RPBE each relaxed it at 0 K within its space group, and searched its primitive cell for a lower electronic or magnetic state. Each keeps its own lattice. The main method is r²SCAN, whose lattice and moments any further method takes, with no such search. Spin–orbit coupling is left out unless it's named. Each film or square line is a flawless single crystal at 295 K, with the bulk's bands, and with walls that are assumed to scatter every electron diffusely. Grain boundaries, liners, surface states and confinement are left out, so the narrowest widths only show that model's limit. It's solved in the relaxation-time approximation, in which each state takes the transport time of the nearest patch of the Fermi surface in the bulk's full Boltzmann solution for scattering by phonons. A mean is over 192 evenly spread orientations, as for long grains in series.", "lab_check": "This model passed its lab check on elemental metals' films. With diffuse faces the main method differed from 16 measured rises in resistivity of thin single-crystal films, of 6 elemental metals and nearly all from one laboratory, by 39% on average (12 too low), where our limit for passing is 50%, and gave about half of the one magnet's. It differed from 12 less certain values by a factor of 1.5 on average. An earlier study of this model missed a stricter limit on more films. Lines are unchecked. No compound has a firm check.", "conventional_cell_by_method": {"r²SCAN": {"a_A": 3.1333, "b_A": 3.2854, "c_A": 14.0039}, "PBEsol": {"a_A": 3.1236, "b_A": 3.2699, "c_A": 13.9669}, "RPBE": {"a_A": 3.1576, "b_A": 3.3176, "c_A": 14.1268}}, "primitive_cell_in_r²SCAN": {"vectors_A": [[-1.5667, 1.6427, 7.0019], [1.5667, -1.6427, 7.0019], [1.5667, 1.6427, -7.0019]], "fractional_sites": [["Ta", 0.0, 0.0, 0.0], ["Ta", 0.1851, 0.6851, 0.5], ["Ta", 0.8149, 0.3149, 0.5], ["B", 0.4359, 0.4359, 0.0], ["B", 0.5641, 0.5641, 0.0], ["B", 0.3665, 0.8665, 0.5], ["B", 0.6335, 0.1335, 0.5]]}, "largest_difference_from_a_fuller_solution_on_the_Cartesian_axes_at_5_to_20_nm_percent": {"r²SCAN": 1.2, "PBEsol": 1.2, "RPBE": 1.1}, "widths_nm": [2, 3, 4, 5, 7, 10, 15, 20, 30, 50], "mean_resistivity_uohm_cm": {"r²SCAN": {"bulk": 9.64, "film": [32.4, 25.6, 22.0, 19.7, 17.0, 14.8, 13.1, 12.2, 11.3, 10.6], "line": [61.6, 44.6, 36.0, 30.7, 24.7, 20.1, 16.5, 14.7, 12.9, 11.5]}, "PBEsol": {"bulk": 9.03, "film": [31.0, 24.5, 21.0, 18.8, 16.2, 14.1, 12.4, 11.5, 10.6, 9.94], "line": [59.6, 43.0, 34.6, 29.5, 23.7, 19.2, 15.7, 13.9, 12.2, 10.8]}, "RPBE": {"bulk": 10.4, "film": [33.6, 26.7, 23.0, 20.6, 17.9, 15.7, 13.9, 13.0, 12.1, 11.4], "line": [62.8, 45.6, 36.9, 31.6, 25.5, 20.9, 17.3, 15.5, 13.7, 12.3]}}, "least_and_most_of_the_orientations_tried_in_r²SCAN_uohm_cm": {"film": {"5 nm": [13.2, 25.0], "10 nm": [10.6, 17.6], "20 nm": [9.08, 14.3]}, "line": {"5 nm": [21.9, 36.3], "10 nm": [15.2, 23.4], "20 nm": [11.5, 17.1]}}, "by_top_face_in_r²SCAN_uohm_cm": {"(001), with the current along [100]": {"film": {"5 nm": 13.2, "10 nm": 10.6, "20 nm": 9.08}, "line": {"5 nm": 24.6, "10 nm": 15.8, "20 nm": 11.5}}, "(001), with the current at right angles to [100]": {"film": {"5 nm": 18.5, "10 nm": 14.5, "20 nm": 12.2}, "line": {"5 nm": 35.7, "10 nm": 22.6, "20 nm": 16.0}}, "(100), with the current along [010]": {"film": {"5 nm": 25.0, "10 nm": 17.6, "20 nm": 13.7}, "line": {"5 nm": 35.7, "10 nm": 22.6, "20 nm": 16.0}}, "(100), with the current at right angles to [010]": {"film": {"5 nm": 23.5, "10 nm": 17.4, "20 nm": 14.2}, "line": {"5 nm": 35.5, "10 nm": 23.3, "20 nm": 17.1}}, "(010), with the current along [100]": {"film": {"5 nm": 17.6, "10 nm": 12.6, "20 nm": 10.0}, "line": {"5 nm": 24.6, "10 nm": 15.9, "20 nm": 11.5}}, "(010), with the current at right angles to [100]": {"film": {"5 nm": 23.6, "10 nm": 17.5, "20 nm": 14.3}, "line": {"5 nm": 35.5, "10 nm": 23.3, "20 nm": 17.1}}, "(110), with the current along [1-10]": {"film": {"5 nm": 16.5, "10 nm": 12.8, "20 nm": 10.8}, "line": {"5 nm": 24.2, "10 nm": 16.6, "20 nm": 12.6}}, "(110), with the current at right angles to [1-10]": {"film": {"5 nm": 22.3, "10 nm": 17.0, "20 nm": 14.1}, "line": {"5 nm": 35.3, "10 nm": 23.1, "20 nm": 17.0}}, "(101), with the current along [010]": {"film": {"5 nm": 24.6, "10 nm": 17.4, "20 nm": 13.6}, "line": {"5 nm": 35.8, "10 nm": 22.7, "20 nm": 16.0}}, "(101), with the current at right angles to [010]": {"film": {"5 nm": 23.4, "10 nm": 17.3, "20 nm": 14.1}, "line": {"5 nm": 36.1, "10 nm": 23.4, "20 nm": 17.0}}, "(011), with the current along [100]": {"film": {"5 nm": 17.5, "10 nm": 12.6, "20 nm": 9.99}, "line": {"5 nm": 24.7, "10 nm": 15.9, "20 nm": 11.6}}, "(011), with the current at right angles to [100]": {"film": {"5 nm": 23.4, "10 nm": 17.4, "20 nm": 14.2}, "line": {"5 nm": 35.8, "10 nm": 23.3, "20 nm": 17.0}}, "(111), with the current along [1-10]": {"film": {"5 nm": 16.5, "10 nm": 12.8, "20 nm": 10.8}, "line": {"5 nm": 24.2, "10 nm": 16.6, "20 nm": 12.6}}, "(111), with the current at right angles to [1-10]": {"film": {"5 nm": 22.6, "10 nm": 17.1, "20 nm": 14.1}, "line": {"5 nm": 35.6, "10 nm": 23.2, "20 nm": 16.9}}}, "no_result": {"r²SCAN with spin–orbit coupling": "It passed its time limit."}, "mean_resistivity_of_a_10_nm_line": {"range_across_methods_as_percent_of_their_mean": 8.5, "over_copper's_in_the_same_functional": {"r²SCAN": 2.47, "PBEsol": 2.39, "RPBE": 2.41}}, "mean_resistivity_of_a_5_nm_line": {"range_across_methods_as_percent_of_their_mean": 6.9, "over_copper's_in_the_same_functional": {"r²SCAN": 2.12, "PBEsol": 2.06, "RPBE": 2.05}}, "run_times": ["relaxation of the crystal, with no result as it ran out of memory, 3 runs: 285 to 940 s each on 32 vCPUs (AMD EPYC, AMD EPYC 9755).", "r²SCAN relaxation of the crystal, with a search for lower electronic states, in the DFT code (7 atoms): 102 s on one H100.", "PBEsol relaxation of the crystal, with a search for lower electronic states, in the DFT code (7 atoms): 80 s on one H100.", "RPBE relaxation of the crystal, with a search for lower electronic states, in the DFT code (7 atoms): 74 s on one H100.", "phonons and phonon-limited resistivity in the DFT code, with no result as it passed its time limit, 2 runs: 43,204 s each on 32 vCPUs (AMD EPYC, Intel Xeon).", "r²SCAN phonons and phonon-limited resistivity, in the DFT code (7 atoms): 884 s on one H100.", "PBEsol phonons and phonon-limited resistivity, in the DFT code (7 atoms): 26,881 s on 32 vCPUs (Intel Xeon).", "RPBE phonons and phonon-limited resistivity, in the DFT code (7 atoms): 42,786 s on 32 vCPUs (Intel Xeon).", "r²SCAN with spin–orbit coupling phonons and phonon-limited resistivity, in the DFT code, in which at least one calculation stopped for want of memory: 522 s on 32 vCPUs (Intel Xeon).", "phonons and phonon-limited resistivity in the DFT code, with no result as it passed its time limit: 7,204 s on one H100."]}